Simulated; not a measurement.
{"formula": "NaCl3", "space_group": "Pnma", "property": "band gap", "method": {"name": "HSE06, without phonons or spin–orbit coupling, but for the values that name the coupling", "program": "dft", "known_error": "In our tests on 150 semiconductors to which it gave 1 to 4 eV, HSE06 missed the measured gap by 0.3 eV on average, and was up to about 1 eV too narrow in ionic ones."}, "notes": ["Coordinates of k are in the reciprocal axes of the conventional cell.", "The remaining notes are on the crystal's structure and ground state.", "DFT overbinds the Cl₃⁻ ion. In our test of the free ion, Cl⁻ and Cl₂ bind by 1.07 eV in CCSD(T), but by 1.50 in r²SCAN and 1.29 in HSE06. So a crystal that holds it can seem more stable than it is, by about that difference for each ion. In our tests on three salts of Br₃⁻ and I₃⁻, which are measured from the solid halogens, r²SCAN and HSE06 differed by under 0.1 eV, against 0.6 to 0.7 for those of F₃⁻."], "caution": "The crystal's structure or ground state is in some doubt; see the notes after the results.", "structure": {"cell": {"a": 8.424, "b": 5.596, "c": 8.096}, "sites": [["Na", "4c", 0.1832, 0.25, 0.0594], ["Cl", "4c", 0.1219, 0.25, 0.552], ["Cl", "4c", 0.3592, 0.25, 0.363], ["Cl", "4c", 0.417, 0.25, 0.7919]], "relaxed_in": "r²SCAN", "starting_structure": "a calculated one from the Open Quantum Materials Database"}, "values": {"band_gap_eV": 3.96, "gap_type": "direct", "valence_top_at": "zone-boundary point k = (0, 0, 0.5)", "conduction_bottom_at": "zone-boundary point k = (0, 0, 0.5)", "least_direct_gap_eV": 3.96, "band_gap_with_spin_orbit_eV": 3.95}, "ground_state": {"method": "r²SCAN", "program": "dft", "energy_above_hull_meV_per_atom": 72, "band_gap_eV": 2.93, "magnetic_order": "none"}, "notes_on_the_results": {"notes": ["The valence bands are as high at Γ, to within 0.01 eV.", "The gap with spin–orbit coupling is HSE06's, less the 0.01 eV that the coupling takes from the gap in r²SCAN on this structure.", "The remaining notes are on the crystal's structure and ground state.", "Another structure of this formula, one from OQMD in space group R-3m, lies 13 meV per atom below the crystal."]}, "run_times": {"this_property": ["HSE06 single point with band energies (16 atoms, 36 k-points, bands at 6 k-points): 29 s on 16 vCPUs (AMD EPYC).", "r²SCAN+SOC single point with band energies (16 atoms, 24 k-points, with a search for the band edges over many further k-points): 12 s on 16 vCPUs (AMD EPYC).", "Together these used 11 vCPU-minutes.", "Of these, the runs added for a study of the band edges with spin–orbit coupling (methods run: r²SCAN+SOC) used 3.2 vCPU-minutes.", "A calculation may also rest on runs that weren't added for it."]}}